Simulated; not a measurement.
{"formula": "Mn2AtBr3", "space_group": "P-3m1", "property": "magnetic ground state among collinear orders", "method": {"name": "r²SCAN+U+rVV10 (U = 1.7 eV on Mn)", "program": "dft", "known_error": "On oxides and halides with a U in our tests, it told rightly whether a magnet has a net moment or is an antiferromagnet in 158 of 184, missed measured ordered moments by 0.3 μB on average, and gave an order to 10 of 11 that really have none."}, "notes": ["The moments are spins alone, and a site's is that within a sphere whose radius is about 0.4 of its atom's shortest bond.", "A label such as Mn1 counts that element's sites, in the structure's order.", "The values with spin–orbit coupling rest on a further run, with no atom moved and the spins started along c. All the others leave it out.", "Nearly all the compounds of At from which the hull is built are copies of like elements' compounds, so a missing competing phase is likelier than usual.", "Spin–orbit coupling, left out unless a result names it, is strong in At. In our r²SCAN tests it raised four astatides' formation energies by 0.2 eV per At atom, lowered KAtF₄'s by as much, and narrowed the astatides' gaps by up to 0.9 eV.", "In our tests on five chlorides and bromides, the gap in r²SCAN with a U was up to 1.5 eV too narrow.", "With spin–orbit coupling a gap in r²SCAN+U+rVV10 is usually too narrow, so it needn't be nearer the real one than the gap without."], "caution": "Some of these results are doubtful; see the notes after them.", "structure": {"cell": {"a": 7.909, "c": 6.603}, "sites": [["Mn", "1a", 0, 0, 0], ["Mn", "3e", 0.5, 0, 0], ["At", "2d", "1/3", "2/3", 0.2845], ["Br", "6i", 0.1664, 0.8336, 0.7766]], "relaxed_in": "r²SCAN+U+rVV10 (U = 1.7 eV on Mn)", "starting_structure": "a guess, made by putting other elements into another crystal's structure, with its cell estimated from like compounds, by learned potentials and a fit to DFT's volumes"}, "values": {"magnetic_order": "antiferromagnetic", "kind_of_order_is_decided_in_this_method": true, "net_moment_μB_per_formula_unit": 0.0, "site_moments_μB": {"Mn1": [4.58, -4.58], "Mn2": [4.57, -4.57], "At": [0.05, -0.05], "Br": [0.06, -0.06]}, "with_spin_orbit": {"sizes_of_spin_moments_μB": {"Mn": 4.56}}, "without_it_on_the_same_k_points": {"sizes_of_spin_moments_μB": {"Mn": 4.57}}, "list_of_orders": [{"order": "the ground state's order (spins opposed in none of the Mn1–Mn2 pairs at 3.95 Å and all of the Mn1–Mn1 pairs at 6.60 Å)", "energy_meV_per_magnetic_atom": -1.2}, {"order": "parallel spins", "energy_meV_per_magnetic_atom": 0}, {"order": "spins opposed in 1/3 of the Mn1–Mn2 pairs at 3.95 Å and all of the Mn1–Mn1 pairs at 6.60 Å", "energy_meV_per_magnetic_atom": 0.4}, {"order": "spins opposed in all of the Mn1–Mn2 pairs at 3.95 Å and none of the Mn1–Mn1 pairs at 6.60 Å", "energy_meV_per_magnetic_atom": 1.3}]}, "ground_state": {"method": "r²SCAN+U+rVV10", "program": "dft", "energy_above_hull_meV_per_atom": 0}, "notes_on_the_results": {"notes": ["By their coarse meshes of k-points, the list's energies can be several meV off.", "Spins are parallel out to 3.95 Å, and opposed in all of the Mn1–Mn1 pairs at 6.60 Å and in all of the Mn2–Mn2 pairs at 6.60 Å. The spins form alternating (001) layers, 6.6 Å apart.", "This is the lowest state found from 13 collinear starts. The list's distances and energies, per Mn, are from rougher runs with fewer k-points, on the structure relaxed from parallel spins. With the full k-points, and relaxed only where that promised a gain, this state lies 1.2 meV per Mn below parallel spins. Relaxing this order promised next to no gain, so its structure is the one to which the parallel start relaxed. The list leaves out further states, from +1.1 up.", "The ground state's band edges weren't searched for again with spin–orbit coupling, so its gap with that may be too wide."]}}